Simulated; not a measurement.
{"formula": "InNb3O9", "space_group": "P2_1", "property": "elastic stiffness", "method": {"name": "r²SCAN, from the stresses under strains of about 1% with the atoms relaxed, at 0 K", "program": "dft", "known_error": "In our tests of r²SCAN on semiconductors and insulators without moments, the bulk modulus was typically 6% from the measured one (167 crystals), and the shear modulus 4%, mostly too high (57)."}, "notes": ["The constants are the independent ones, in Voigt's notation, with x along a and y in the plane of a and b.", "The first three moduli are a polycrystal's, as Hill's means of Reuss's and Voigt's bounds, and they give the sound speeds and the Debye temperature. The hydrostatic bulk modulus is a single crystal's, in the limit of zero pressure. The minimum conductivity is Cahill's estimate of what vibrations alone would carry in the same solid fully disordered, at high temperature, and isn't the crystal's.", "An elastically stable crystal can still have unstable vibrations.", "The remaining notes are on the crystal's structure and ground state.", "In a wide-gap oxide of Ti, V, Nb, Ta, Mo or W, the gap in r²SCAN is typically 0 to 15% below the measured edge of absorption, by our tests."], "caution": "Some of these results are doubtful; see the notes after them.", "values": {"bulk_modulus_GPa": 91.9, "shear_modulus_GPa": 42.6, "young_modulus_GPa": 111, "poisson_ratio": 0.3, "elastically_stable": true, "elastic_constants_GPa": {"C11": 213, "C12": 49.1, "C13": 58.3, "C22": 200, "C23": 24.3, "C33": 175, "C44": 25.8, "C55": 99.5, "C66": 14.4, "C15": -12.7, "C25": -3.9, "C35": -34.8, "C46": 10.0}, "density_g_per_cm3": 5.66, "hydrostatic_bulk_modulus_GPa": 89.3, "bulk_modulus_bounds_GPa": [89.3, 94.5], "shear_modulus_bounds_GPa": [26.9, 58.3], "universal_anisotropy_index": 5.9, "bulk_over_shear_modulus": 2.16, "young_moduli_along_x_y_z_GPa": [185, 188, 148], "linear_compressibilities_along_x_y_z_per_TPa": [2.65, 3.82, 4.73], "longitudinal_sound_speed_km_per_s": 5.13, "transverse_sound_speed_km_per_s": 2.74, "mean_sound_speed_km_per_s": 3.06, "debye_temperature_K": 397, "minimum_lattice_thermal_conductivity_W_per_m_K": 1.1}, "structure": {"cell": {"a": 5.095, "b": 7.496, "c": 8.265, "beta": 91.67}, "sites": [["In", "2a", 0.0255, 0, 0.4447], ["Nb", "2a", 0.0096, 0.1989, 0], ["Nb", "2a", 0.4703, 0.7595, 0.6941], ["Nb", "2a", 0.482, 0.243, 0.7011], ["O", "2a", 0.1183, 0.9743, 0.9759], ["O", "2a", 0.1535, 0.6569, 0.7815], ["O", "2a", 0.1513, 0.2956, 0.7919], ["O", "2a", 0.248, 0.2903, 0.4734], ["O", "2a", 0.2661, 0.6808, 0.4715], ["O", "2a", 0.3224, 0.2919, 0.1246], ["O", "2a", 0.3306, 0.6679, 0.1184], ["O", "2a", 0.3201, 0.988, 0.6512], ["O", "2a", 0.3877, 0.9856, 0.3156]], "relaxed_in": "r²SCAN", "starting_structure": "a calculated one from the Alexandria database"}, "ground_state": {"method": "r²SCAN", "program": "dft", "energy_above_hull_meV_per_atom": 58, "magnetic_order": "none"}, "notes_on_the_results": {"notes": ["The crystal is so anisotropic that its polycrystal's shear modulus, and what follows from that, is only a rough guide."]}, "run_times": {"this_property": ["r²SCAN relaxation in a fixed cell for the elastic constants, 4 runs (26 atoms, 60 k-points): from 2.2 min (8 steps) to 4.7 min (7 steps) on 4 vCPUs, summing to 13 min.", "r²SCAN relaxation in a fixed cell for the elastic constants, 4 runs (26 atoms, 60 k-points): from 22 s (7 steps) to 75 s (8 steps) on 16 vCPUs, summing to 3.6 min.", "r²SCAN relaxation in a fixed cell for the elastic constants (26 atoms, 60 k-points, 4 steps): 4 s on one H100 GPU.", "Together these used 1.8 vCPU-hours and 4 s of an H100."]}}